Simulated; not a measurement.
{"formula": "Cd3O2Cl2", "space_group": "P2_1/c", "property": "electronic permittivity and Born charges", "method": {"name": "HSE06 perturbation theory, with the ions held, on the structure from r²SCAN", "program": "dft", "known_error": "In our tests of HSE06 on 19 crystals without moments, the electronic permittivity was typically 2% from the measured one, and at worst 35% too low."}, "notes": ["The indices and the reflectance, at normal incidence, hold well below the gap and above the vibrations, and the polarisability is by Clausius and Mossotti's relation. A single permittivity is a mean over directions, and the single index and the reflectance follow from the mean electronic permittivity. The principal indices are listed lowest first, and the birefringence is their spread.", "Tensors have x along a and y in the plane of a and b, and a Born tensor is that of the atom at its site's listed position, with a row for each direction of the field. An element's sites are numbered in the structure's order.", "The structure's stability wasn't tested in HSE06.", "The remaining notes are on the crystal's structure and ground state.", "The gap of an oxide of Zn, Cd, In or tetravalent Sn in r²SCAN is often half the real one."], "caution": "Some of these results are doubtful; see the notes after them.", "values": {"electronic_permittivity": 3.89, "refractive_index": 1.97, "principal_refractive_indices": [1.944, 1.977, 1.999], "birefringence": 0.055, "reflectance_below_the_gap": 0.107, "electronic_polarisability_Å3_per_formula_unit": 15.2, "electronic_permittivity_tensor": [[3.79, 0, 0.06], [0, 3.91, 0], [0.06, 0, 3.98]], "born_charges_e": [{"site": "Cd1", "mean": 2.38, "tensor": [[2.63, 0, 0.23], [0.02, 2.22, -0.2], [0.2, -0.18, 2.31]]}, {"site": "Cd2", "mean": 2.37, "tensor": [[2.11, -0.04, -0.05], [-0.02, 2.48, -0.13], [-0.04, -0.1, 2.52]]}, {"site": "O", "mean": -2.11, "tensor": [[-2.21, 0.06, 0.11], [0, -2.12, -0.13], [0.08, -0.15, -2.01]]}, {"site": "Cl", "mean": -1.45, "tensor": [[-1.21, 0.17, -0.17], [0.15, -1.47, -0.04], [-0.14, -0.11, -1.66]]}]}, "structure": {"cell": {"a": 6.403, "b": 6.725, "c": 6.69, "beta": 115.81}, "sites": [["Cd", "2a", 0, 0, 0], ["Cd", "4e", 0.4126, 0.1281, 0.7718], ["O", "4e", 0.3324, 0.1132, 0.0636], ["Cl", "4e", 0.1923, 0.6346, 0.9332]], "relaxed_in": "r²SCAN", "starting_structure": "a calculated one from the Materials Project"}, "ground_state": {"method": "r²SCAN", "program": "dft", "energy_above_hull_meV_per_atom": 0, "magnetic_order": "none"}, "notes_on_the_results": {"notes": ["Those differ slightly, which adds to the error of any difference between the runs, and can by itself fail a check.", "The field's k-mesh was a little too coarse. So HSE06's response is corrected by two thirds of the change that r²SCAN shows from that mesh to a converged one, since HSE06's electronic permittivity changed by about that share in our tests. Uncorrected, the mean electronic permittivity is 3.84."]}, "run_times": {"this_property": ["HSE06 single point (14 atoms, 16 k-points): 21 s on 16 vCPUs (Intel Xeon).", "HSE06 DFPT permittivity and Born charges with their ground state (14 atoms, 16 k-points): 13 min on 16 vCPUs (Intel Xeon).", "r²SCAN DFPT permittivity and Born charges with their ground state (14 atoms, 16 k-points): 74 s on 16 vCPUs (Intel Xeon).", "r²SCAN DFPT permittivity and Born charges with their ground state (14 atoms, 60 k-points, further k-points of its own for the field's response): 81 s on 16 vCPUs (Intel Xeon).", "Together these used 4.3 vCPU-hours."]}}